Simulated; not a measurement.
{"formula": "NiMnSc2O6", "space_group": "P2_1/c", "property": "phonon spectrum", "method": {"name": "harmonic phonons by finite displacements in r²SCAN+U", "program": "The DFT code for the forces and phonopy 4.13 for the interpolation, with our own scripts for the force constants and sums", "known_error": "In our tests of r²SCAN on magnetic insulators, mostly with a U, the highest optical frequency at Γ, without any longitudinal shift, was typically 1% from the measured one and at worst 35% (17 crystals), and the entropy, which lacks the spins' part, up to 22% too low (4)."}, "notes": ["The force constants are from frozen waves at 8 distinct wavevectors, on a superlattice that is at least 9 Å across.", "The LO–TO splitting is from Born charges and ε∞ found by perturbation theory with PBEsol+U, on the crystal as relaxed in PBEsol+U, with a U of 3.9 eV on Mn and 6.2 eV on Ni, so the longitudinal modes and the highest frequency are less sure than the rest.", "The optical frequencies at Γ are without the shift of the longitudinal modes.", "On a superlattice under 10 Å across the displacements may be off by 5% or more, since it has few of the long waves on which they rest.", "The sums over the modes are given whether or not the crystal survives to each temperature, and leave out anharmonicity, thermal expansion and the spins' part.", "An instability between the calculated wavevectors could be missed, as could a weak one to a uniform strain.", "The Debye temperature is that of a Debye spectrum with the same mean frequency, and can lie far from the usual one, which rests on the sound waves.", "The dispersion's lines are in the reciprocal axes of the conventional cell, and run from Γ up to the wave that doubles the primitive cell. A point with * is interpolated, which is least sure for the lowest branches, and can make a real mode imaginary. At ζ = 0 the longitudinal modes have their shift for that direction. On a superlattice under 10 Å across, a low mode with * can be off by half or more, as one was in our test of HfVGe.", "Wavevectors q are in the reciprocal axes of the conventional cell.", "The remaining notes are on the crystal's structure and ground state.", "In our tests on oxides, the gap in r²SCAN with a U missed measured ones by 0.5 eV on average, and was about as often too wide as too narrow.", "r²SCAN+U can choose the wrong magnetic order, or give one to a crystal that really has none."], "structure": {"cell": {"a": 4.997, "b": 5.346, "c": 8.85, "beta": 123.5}, "sites": [["Ni", "2a", 0, 0, 0], ["Mn", "2d", 0.5, 0, 0.5], ["Sc", "4e", 0.2184, 0.0749, 0.7458], ["O", "4e", 0.1305, 0.1824, 0.4359], ["O", "4e", 0.2486, 0.7024, 0.4241], ["O", "4e", 0.3997, 0.0597, 0.2608]], "relaxed_in": "r²SCAN+U (U = 2.4 eV on Ni and 1.7 eV on Mn)", "starting_structure": "a calculated one from the Materials Project"}, "values": {"has_imaginary_modes": false, "highest_frequency_cm-1": 724, "optical_frequencies_at_gamma_cm-1": [93, 145, 151, 159, 177, 200, 203, 206, 208, 211, 216, 218, 230, 259, 264, 267, 276, 292, 304, 312, 315, 329, 339, 341, 356, 365, 367, 373, 382, 388, 411, 423, 438, 454, 456, 461, 471, 481, 497, 498, 505, 514, 517, 538, 540, 553, 565, 567, 571, 585, 596, 600, 617, 631, 633, 666, 672], "highest_longitudinal_frequency_at_gamma_cm-1": 724, "frequencies_at_zone_boundary_cm-1": {"q = (0, 0, 1/2)": [84, 84, 101, 101, 126, 126, 176, 176, 190, 190, 193, 193, 228, 228, 239, 239, 266, 266, 268, 268, 299, 299, 306, 306, 333, 333, 351, 351, 367, 367, 385, 385, 410, 410, 419, 419, 459, 459, 475, 475, 496, 496, 509, 509, 529, 529, 551, 551, 560, 560, 578, 578, 590, 590, 621, 621, 657, 657, 672, 672], "q = (1/2, 0, 1/2)": [90, 90, 139, 139, 147, 147, 164, 164, 184, 184, 200, 200, 235, 235, 249, 249, 256, 256, 267, 267, 275, 275, 291, 291, 328, 328, 352, 352, 358, 358, 392, 392, 406, 406, 418, 418, 451, 451, 478, 478, 490, 490, 499, 499, 514, 514, 530, 530, 557, 557, 573, 573, 606, 606, 618, 618, 680, 680, 705, 705], "q = (1/2, 1/2, 1/2)": [97, 97, 139, 139, 152, 152, 180, 180, 192, 192, 194, 194, 219, 219, 228, 228, 235, 235, 280, 280, 284, 284, 293, 293, 301, 301, 339, 339, 390, 390, 396, 396, 423, 423, 439, 439, 446, 446, 482, 482, 485, 485, 507, 507, 509, 509, 528, 528, 562, 562, 582, 582, 606, 606, 633, 633, 643, 643, 683, 683], "q = (0, 1/2, 1/2)": [105, 105, 105, 105, 154, 154, 168, 168, 200, 200, 210, 210, 239, 239, 239, 239, 263, 263, 279, 279, 285, 285, 305, 305, 308, 308, 350, 350, 356, 356, 380, 380, 402, 402, 430, 430, 469, 469, 472, 472, 486, 486, 510, 510, 527, 527, 536, 536, 552, 552, 577, 577, 599, 599, 604, 604, 683, 683, 698, 698], "q = (0, 1/2, 0)": [105, 105, 127, 127, 148, 148, 165, 165, 196, 196, 211, 211, 226, 226, 251, 251, 253, 253, 262, 262, 280, 280, 291, 291, 334, 334, 353, 353, 360, 360, 375, 375, 410, 410, 430, 430, 462, 462, 471, 471, 492, 492, 507, 507, 525, 525, 536, 536, 555, 555, 586, 586, 593, 593, 610, 610, 668, 668, 708, 708], "q = (1/2, 0, 0)": [118, 131, 138, 139, 144, 163, 167, 176, 178, 182, 182, 195, 219, 229, 235, 240, 249, 258, 266, 278, 280, 293, 304, 313, 316, 321, 326, 330, 367, 367, 388, 390, 397, 400, 418, 420, 454, 466, 475, 476, 494, 498, 499, 502, 513, 523, 527, 538, 553, 564, 566, 579, 592, 601, 611, 634, 683, 685, 688, 710], "q = (1/2, 1/2, 0)": [130, 130, 148, 148, 155, 155, 171, 171, 193, 193, 204, 204, 208, 208, 225, 225, 236, 236, 256, 256, 287, 287, 290, 290, 325, 325, 335, 335, 373, 373, 411, 411, 420, 420, 432, 432, 455, 455, 468, 468, 491, 491, 505, 505, 519, 519, 529, 529, 549, 549, 584, 584, 611, 611, 628, 628, 652, 652, 682, 682]}, "dispersion_cm-1": {"(ζ, 0, 0)": {"ζ = 0": [0, 0, 0, 93, 145, 154, 159, 177, 200, 203, 207, 208, 211, 216, 218, 239, 259, 267, 273, 277, 304, 312, 315, 329, 338, 340, 341, 356, 365, 367, 373, 382, 388, 411, 423, 440, 454, 461, 471, 474, 481, 498, 505, 514, 517, 538, 539, 553, 562, 567, 571, 582, 589, 596, 600, 617, 631, 666, 672, 710], "ζ = 1/4*": [85, 89, 113, 136, 140, 141, 163, 174, 181, 191, 205, 207, 218, 222, 231, 239, 246, 255, 269, 273, 282, 290, 306, 314, 332, 344, 348, 352, 367, 367, 385, 392, 396, 406, 409, 428, 454, 465, 467, 475, 484, 495, 504, 510, 515, 528, 540, 543, 554, 562, 568, 587, 590, 600, 601, 627, 660, 677, 678, 712], "ζ = 1/2": [118, 131, 138, 139, 144, 163, 167, 176, 178, 182, 182, 195, 219, 229, 235, 240, 249, 258, 266, 278, 280, 293, 304, 313, 316, 321, 326, 330, 367, 367, 388, 390, 397, 400, 418, 420, 454, 466, 475, 476, 494, 498, 499, 502, 513, 523, 527, 538, 553, 564, 566, 579, 592, 601, 611, 634, 683, 685, 688, 710]}, "(0, ζ, 0)": {"ζ = 0": [0, 0, 0, 93, 145, 151, 159, 177, 202, 203, 206, 208, 211, 216, 218, 230, 261, 264, 276, 278, 292, 304, 312, 329, 337, 339, 341, 365, 367, 368, 373, 382, 392, 422, 423, 438, 454, 456, 468, 471, 481, 497, 505, 506, 514, 538, 540, 550, 553, 565, 567, 582, 585, 596, 617, 631, 633, 666, 672, 724], "ζ = 1/4*": [71, 72, 102, 131, 135, 150, 167, 173, 196, 198, 198, 207, 215, 216, 235, 241, 243, 256, 269, 271, 288, 297, 314, 324, 325, 333, 349, 350, 364, 372, 376, 382, 405, 416, 420, 427, 460, 463, 464, 473, 489, 495, 506, 511, 512, 536, 538, 545, 555, 559, 571, 582, 588, 602, 608, 622, 649, 671, 685, 721], "ζ = 1/2": [105, 105, 127, 127, 148, 148, 165, 165, 196, 196, 211, 211, 226, 226, 251, 251, 253, 253, 262, 262, 280, 280, 291, 291, 334, 334, 353, 353, 360, 360, 375, 375, 410, 410, 430, 430, 462, 462, 471, 471, 492, 492, 507, 507, 525, 525, 536, 536, 555, 555, 586, 586, 593, 593, 610, 610, 668, 668, 708, 708]}, "(0, 0, ζ)": {"ζ = 0": [0, 0, 0, 93, 145, 159, 170, 177, 200, 203, 208, 208, 216, 218, 223, 232, 259, 267, 277, 285, 304, 312, 313, 315, 329, 339, 341, 356, 365, 367, 373, 382, 388, 411, 424, 438, 454, 461, 471, 481, 497, 498, 505, 514, 517, 519, 538, 553, 565, 567, 571, 584, 596, 600, 617, 621, 631, 657, 666, 672], "ζ = 1/4*": [43, 52, 76, 101, 133, 142, 170, 181, 191, 193, 202, 214, 218, 223, 225, 249, 255, 268, 277, 277, 284, 304, 308, 323, 333, 335, 346, 351, 366, 367, 377, 386, 398, 413, 419, 430, 454, 466, 468, 481, 493, 499, 504, 512, 521, 536, 537, 553, 560, 568, 572, 585, 587, 595, 620, 622, 643, 658, 668, 673], "ζ = 1/2": [84, 84, 101, 101, 126, 126, 176, 176, 190, 190, 193, 193, 228, 228, 239, 239, 266, 266, 268, 268, 299, 299, 306, 306, 333, 333, 351, 351, 367, 367, 385, 385, 410, 410, 419, 419, 459, 459, 475, 475, 496, 496, 509, 509, 529, 529, 551, 551, 560, 560, 578, 578, 590, 590, 621, 621, 657, 657, 672, 672]}}, "density_of_states": {"bin_width_cm-1": 40, "percent_of_modes": [0, 1, 4, 5, 8, 8, 8, 7, 6, 6, 7, 7, 9, 8, 5, 5, 3, 3, 0]}, "mean_frequency_cm-1": 382, "mean_frequency_by_element_cm-1": {"Ni": 242, "Mn": 354, "Sc": 259, "O": 451}, "debye_temperature_of_the_mean_frequency_K": 733, "widest_gap_cm-1": 0, "zero_point_energy_meV_per_atom": 71.0, "vibrational_free_energy_meV_per_atom": {"50 K": 71, "100 K": 70, "200 K": 64, "298 K": 50, "600 K": -26, "1000 K": -182}, "vibrational_entropy_J_per_K_mol_atoms": {"50 K": 0.5, "100 K": 2.9, "200 K": 9.8, "298 K": 16.3, "600 K": 31.1, "1000 K": 43.2}, "isochoric_heat_capacity_J_per_K_mol_atoms": {"50 K": 1.5, "100 K": 6.0, "200 K": 14.1, "298 K": 18.6, "600 K": 23.0, "1000 K": 24.2}, "isochoric_specific_heat_at_298_K_J_per_g_K": 0.62, "mean_on_site_force_constant_N_per_m": {"Ni": 233, "Mn": 486, "Sc": 215, "O": 214}, "rms_displacement_along_one_axis_at_298_K_Å": {"Ni": 0.061, "Mn": 0.054, "Sc": 0.07, "O": 0.075}, "rms_displacement_along_one_axis_at_0_K_Å": {"Ni": 0.037, "Mn": 0.034, "Sc": 0.042, "O": 0.054}, "rms_displacement_by_axis_at_298_K_Å": {"Ni": {"a": 0.061, "b": 0.057, "c": 0.061}, "Mn": {"a": 0.054, "b": 0.052, "c": 0.055}, "Sc": {"a": 0.068, "b": 0.06, "c": 0.078}, "O": {"a": 0.073, "b": 0.07, "c": 0.08}}}, "ground_state": {"method": "r²SCAN+U", "program": "dft", "energy_above_hull_meV_per_atom": 22, "magnetic_order": "ferromagnetic"}, "notes_on_the_results": {"notes": ["The zone's boundary is listed only where a wave doubles the cell. The softest mode there has 34% of its kinetic energy on O, 30% on Sc, 20% on Ni and 16% on Mn, and moves the atoms mostly along a. O moves furthest.", "The spectrum has no gap wider than 6 cm⁻¹.", "The forces are those of its calculated ferromagnetic order at 0 K."]}, "run_times": {"this_property": ["r²SCAN+U single point, 145 runs (spin-polarised): from 32 s (20 atoms, 192 k-points) to 6.0 min (40 atoms, 96 k-points) on 16 vCPUs, summing to 4.7 h.", "PBEsol+U single point (20 atoms, 60 k-points, spin-polarised): 17 s on 4 vCPUs (AMD EPYC).", "PBEsol+U single point (20 atoms, 200 k-points, spin-polarised): 15 s on 16 vCPUs (AMD EPYC).", "PBEsol+U relaxation (20 atoms, 60 k-points, spin-polarised, 5 steps): 16 s on 16 vCPUs (AMD EPYC).", "PBEsol+U single point with band energies, 3 runs (20 atoms, 200 k-points, spin-polarised): from 12 s (bands at 59 k-points) to 27 s (bands at 127 k-points) on 16 vCPUs (AMD EPYC), summing to 59 s.", "PBEsol+U DFPT permittivity and Born charges with their ground state (20 atoms, 72 k-points, 384-point k-mesh for the field's response in a reduced basis, spin-polarised): 4.7 min on 16 vCPUs (AMD EPYC).", "phonopy, phonon spectrum and thermal properties from given force constants (20 atoms): 7 s on 4 vCPUs (AMD EPYC).", "phonopy, phonon density of states from given force constants (20 atoms): 4 s on 4 vCPUs (AMD EPYC).", "phonopy, phonon dispersion from given force constants (20 atoms): 2 s on 4 vCPUs (AMD EPYC).", "Together these used 77 vCPU-hours."]}}